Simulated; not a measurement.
{"series": "Ions by the loss of CO from W(CO)3L (L neutral), in the gas", "what_changes": "the ligand L", "about": "These values are gathered from the members' own records, and the series may have further members that aren't given here. A pair of members is compared in the methods that have both. The methods disagree on it if two put it in opposite orders, each by more than any stated margin, and it's otherwise too close to tell if one is within that margin. Signs are counted likewise. A percentage is null where the mean size is within the margin. Agreement between methods doesn't show that they're right.", "quantities": [{"quantity": "the threshold at 0 K of dissociative ionisation, in eV", "methods_and_checks": ["A threshold is the least energy that an electron has to bring for the parts at rest, with no barrier or resonance calculated, and a negative one means that the step gives out energy. Single points in PySCF, in a triple-zeta basis with diffuse functions (quadruple zeta for CCSD(T)), on ωB97X-D3(BJ) structures, with a shared spin–orbit shift and, unless the value is vertical, zero-point energy. A member may never have been made. Each ion has the lowest form that any start reached. Other isomers weren't searched for, and may lie lower. The check that follows covers only the members that are marked as within it. On 16 measured thresholds of dissociative ionisation (of halomethanes, three hydrides and three carbonyls), ωB97M-V is off by a mean of 0.25 eV (2.1%), which passes the limit of 3% that was set beforehand, as do its trends."], "members": [{"member": "e⁻ + W(C6H6)(CO)3 → W(C6H6)(CO)2⁺ + CO + 2 e⁻ (L = C6H6, benzene)", "note": "ωB97M-V lies 0.55 eV outside the other functionals' range for this value, so the main value is unsure. In smaller compounds of transition metals where it did so, CCSD(T) usually lay towards the others.", "ωB97M-V": 9.08, "PBE0-D3(BJ)": 9.64, "r²SCAN-D4": 9.83, "B2GP-PLYP-D3(BJ)": 9.72}, {"member": "e⁻ + W(CO)4 → W(CO)3⁺ + CO + 2 e⁻ (L = CO, carbonyl)", "ωB97M-V": 9.57, "PBE0-D3(BJ)": 10.14, "r²SCAN-D4": 10.32, "B2GP-PLYP-D3(BJ)": 10.2, "CCSD(T)": 9.87}, {"member": "e⁻ + W(CO)3(N2) → W(CO)2(N2)⁺ + CO + 2 e⁻ (L = N2, dinitrogen)", "note": "ωB97M-V is 0.41 eV from CCSD(T) for this value, so the main value is unsure. CCSD(T) is unsure, since its triples move it by 0.74 eV for this value.", "ωB97M-V": 9.56, "PBE0-D3(BJ)": 10.3, "r²SCAN-D4": 10.6, "B2GP-PLYP-D3(BJ)": 10.44, "CCSD(T)": 9.97}, {"member": "e⁻ + W(CO)3(PH3) → W(CO)2(PH3)⁺ + CO + 2 e⁻ (L = PH3, phosphine)", "note": "The quartet of W(CO)2(PH3)⁺ lies too close to its doublet to be sure of its spin.", "ωB97M-V": 9.12, "PBE0-D3(BJ)": 9.66, "r²SCAN-D4": 9.81, "B2GP-PLYP-D3(BJ)": 9.69, "CCSD(T)": 9.4}, {"member": "e⁻ + W(CO)3(NH3) → W(CO)2(NH3)⁺ + CO + 2 e⁻ (L = NH3, ammine)", "note": "ωB97M-V is 0.44 eV from CCSD(T) for this value, so the main value is unsure. CCSD(T) is unsure, since its triples move it by 0.69 eV for this value.", "ωB97M-V": 8.92, "PBE0-D3(BJ)": 9.54, "r²SCAN-D4": 9.76, "B2GP-PLYP-D3(BJ)": 9.75, "CCSD(T)": 9.36}], "agreement": {"margin": 0.05, "all methods": {"on_each_member's_sign": {"agree": 5, "disagree": 0}, "on_each_pair's_order": {"agree": 6, "disagree": 1, "too_close_to_tell": 3}}, "PBE0-D3(BJ) against ωB97M-V": {"on_each_member's_sign": {"agree": 5, "disagree": 0}, "on_each_pair's_order": {"agree": 8, "disagree": 0, "too_close_to_tell": 2}, "mean_difference": 0.606, "mean_absolute_difference_as_percent_of_the_mean_size": 6.6, "mean_absolute_difference_in_changes_between_members_as_percent_of_their_mean_size": 25.8}, "r²SCAN-D4 against ωB97M-V": {"on_each_member's_sign": {"agree": 5, "disagree": 0}, "on_each_pair's_order": {"agree": 7, "disagree": 0, "too_close_to_tell": 3}, "mean_difference": 0.814, "mean_absolute_difference_as_percent_of_the_mean_size": 8.8, "mean_absolute_difference_in_changes_between_members_as_percent_of_their_mean_size": 44.4}, "B2GP-PLYP-D3(BJ) against ωB97M-V": {"on_each_member's_sign": {"agree": 5, "disagree": 0}, "on_each_pair's_order": {"agree": 6, "disagree": 1, "too_close_to_tell": 3}, "mean_difference": 0.71, "mean_absolute_difference_as_percent_of_the_mean_size": 7.7, "mean_absolute_difference_in_changes_between_members_as_percent_of_their_mean_size": 46.1}, "CCSD(T) against ωB97M-V": {"on_each_member's_sign": {"agree": 4, "disagree": 0}, "on_each_pair's_order": {"agree": 4, "disagree": 0, "too_close_to_tell": 2}, "mean_difference": 0.357, "mean_absolute_difference_as_percent_of_the_mean_size": 3.8, "mean_absolute_difference_in_changes_between_members_as_percent_of_their_mean_size": 24.7}}}, {"quantity": "the threshold at 0 K of dissociative attachment, with the electron on what remains, in eV"}]}